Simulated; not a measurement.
{"formula": "Ba2Pt2In", "space_group": "C2/c", "property": "orbital make-up of the electronic states", "method": {"name": "r²SCAN, with Löwdin's projections of the states", "program": "our DFT code", "known_error": "In our tests on 61 crystals, our DFT code and VASP agreed within 0.05 eV on a centre and 1 point on a share nine times in ten, but another choice of orbitals often changes a share by 10 to 60% of itself, and typically moves a centre by 0.1 eV, or by 0.3 for an early metal's d and 0.7 for a metal's p."}, "notes": ["Our DFT code projects the states on free atoms' orbitals, made orthogonal by Löwdin's method, and our own script averages over energy, so counts and shares are approximate.", "A shell's centre is the mean energy of the middle 80% of its filled states, over all its element's atoms, and its marks are the means around their 10% and 90% points. Its count includes its share of the bonds, so a formally empty shell has one too.", "Energies are from the Fermi level, and states are counted down to −12 eV, or −17 for Ba 5p, In 5s and In 5p. A shell may have gaps between its marks, so its centre is a mean and needn't be a level. Weight in a distant band can pull a mark far out, and the centre too.", "Densities of states are of both spins, and are converged to about 5%, except beside narrow peaks and in dips. Those at the Fermi level are averaged over about 0.1 eV, so beside a steep edge they take in its tail.", "The rest of the states lies in shells that aren't named, such as most elements' outer s, or in no orbital, as between the atoms. Most metals' empty p shells aren't projected on, so their neighbours' counts and shares take in part of that weight.", "The empty d shell of Ba is projected on for the shares, and not for the counts.", "The d shell of Ba is wide enough to take in part of the neighbours' states, so its weight at the Fermi level can be too high.", "These states are calculated without spin–orbit coupling, which would split Ba 5p, In 5p and Pt 5d."], "structure": {"cell": {"a": 10.585, "b": 6.315, "c": 8.481, "beta": 102.9}, "sites": [["Ba", "8f", 0.1462, 0.1418, 0.1441], ["Pt", "8f", 0.1381, 0.3627, 0.5014], ["In", "4e", 0, 0.6237, 0.25]], "relaxed_in": "r²SCAN", "starting_structure": "a calculated one, made by putting other elements into a structure from the Materials Project or the Crystallography Open Database and relaxing it with the learned potential PET-OMat"}, "values": {"filled_shells": {"Ba 5p": {"electrons_per_atom": 6.0, "centre_eV": -13.82, "lower_mark_eV": -14.3, "upper_mark_eV": -13.3}, "Pt 5d": {"electrons_per_atom": 9.3, "centre_eV": -2.93, "lower_mark_eV": -3.9, "upper_mark_eV": -1.9}, "In 5s": {"electrons_per_atom": 1.5, "centre_eV": -5.5, "lower_mark_eV": -6.9, "upper_mark_eV": -1.4}, "In 5p": {"electrons_per_atom": 2.5, "centre_eV": -2.27, "lower_mark_eV": -6.6, "upper_mark_eV": -0.3}}, "states_at_the_fermi_level_per_eV_per_atom": 0.3, "mean_states_per_eV_per_atom_in_ranges_from_the_fermi_level": {"−1.5 to 0 eV": 0.4, "−0.3 to 0 eV": 0.43, "0 to 0.3 eV": 0.39, "0 to 1.5 eV": 0.67}, "shares_at_the_fermi_level_percent": {"Ba 5d": 37, "In 5p": 30, "Pt 5d": 18, "In 5s": 1, "the rest": 13}, "states_at_the_fermi_level_per_eV_per_atom_of_its_element": {"Ba 5d": 0.28, "Pt 5d": 0.14, "In 5s": 0.023, "In 5p": 0.46}}, "ground_state": {"method": "r²SCAN", "program": "our DFT code", "energy_above_hull_meV_per_atom": 5, "magnetic_order": "none"}, "notes_on_the_results": {"notes": ["Within 1.5 eV of the Fermi level the density of states, per eV and atom and averaged over about 0.1 eV, is highest (1.00) at +1.40 eV. Within 1.5 eV of the Fermi level it is lowest (0.21) at −1.05 eV."]}, "run_times": {"this_property": ["Our DFT code, r²SCAN single point with density of states, 2 runs (10 atoms, 245 k-points, 1,152-point k-mesh for the density of states): 54 to 56 s each on 16 vCPUs (AMD EPYC).", "Of these, the runs added for the analysis of the shells (methods run: r²SCAN) used 15 vCPU-minutes.", "Of these, the runs added for the analysis of the Fermi level (methods run: r²SCAN) used 14 vCPU-minutes.", "A calculation may also rest on runs that weren't added for it."]}}